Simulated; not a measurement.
{"formula": "Ba2Hf7O16", "space_group": "R-3", "property": "pair of antisites", "of": {"defect": "Ba and Hf on each other's sites", "charge": 0}, "method": {"name": "r²SCAN supercell, relaxed in a fixed cell", "program": "dft", "known_error": "It wasn't checked against measurement; in our tests larger cells changed it by up to 0.52 eV, and may change it by more where the two atoms aren't neighbours or leave their sites."}, "notes": ["Two nearby atoms of unlike elements, from among Ba and Hf, were exchanged in a supercell of 100 atoms that repeats every 11.7 Å, and all atoms were relaxed in the fixed cell.", "Only the neutral defect was calculated, though in a crystal with a gap a charged one may cost less.", "An element's sites are numbered in the order in which the structure lists them.", "The values leave out spin–orbit coupling.", "The remaining notes are on the crystal's structure and ground state.", "The gap in r²SCAN is typically 20 to 30% too narrow, by our tests."], "structure": {"cell": {"a": 6.437, "c": 27.028}, "sites": [["Ba", "6c", 0, 0, 0.3339], ["Hf", "3a", 0, 0, 0], ["Hf", "18f", 0.0028, 0.3672, 0.8835], ["O", "6c", 0, 0, 0.2337], ["O", "6c", 0, 0, 0.4328], ["O", "18f", 0.0053, 0.2677, 0.9549], ["O", "18f", 0.0126, 0.285, 0.1373]], "relaxed_in": "r²SCAN", "starting_structure": "a calculated one from the Materials Project"}, "values": {"energy_to_exchange_two_nearby_atoms_eV": 3.49}, "ground_state": {"method": "r²SCAN", "program": "dft", "energy_above_hull_meV_per_atom": 46, "magnetic_order": "none"}, "notes_on_the_results": {"notes": ["The cheapest pair is Ba–Hf2 (3.75 Å), whose exchange takes 3.49 eV.", "The mean distance to the atoms that were nearest to each site goes from 2.69 to 2.45 Å with Hf on Ba's site (8 O, which end at 1.97 to 3.40 Å) and from 2.13 to 2.53 Å with Ba on Hf2's site (6 O, which end at 2.43 to 2.68 Å). Those atoms are each site's nearest before the swap, and needn't be so afterwards. The distances that shorten by 0.4 Å or more, to under 3.6 Å, are 1 Hf–O from 2.70 to 1.97 Å, 4 Hf–O from 2.69 to 2.12 Å, 1 Ba–O from 4.03 to 3.23 Å, 1 Ba–O from 4.02 to 3.43 Å, 1 O–O from 2.98 to 2.56 Å, 1 O–O from 3.47 to 3.04 Å and 6 more, which may include new bonds. One O atom moves by 1.2 Å.", "The crystal's gap in r²SCAN is 4.62 eV, and the swap leaves no level deep in it, and no free electrons or holes. Its filled levels lie up to about 0.2 eV above the valence band.", "A learned potential (PET-OMat) gave DFT its first guesses, and found no other low minimum by pushing the atoms around this pair, leaving aside any in which it goes back. Also relaxed: Ba–Hf1 (3.72 Å), 0.50 eV higher."]}, "run_times": {"this_property": ["The learned potential PET-OMat, relaxations of a supercell with an antisite pair (100 atoms, 2 defect positions): 1.8 min on 16 vCPUs (AMD EPYC).", "r²SCAN relaxation in a fixed cell, 3 runs (100 atoms, 9 k-points): from 82 s to 1.8 min (both of those: 5 steps) on 16 vCPUs (AMD EPYC), summing to 4.8 min.", "r²SCAN single point, 5 runs (100 atoms): from 96 s (16 k-points) to 2.6 min (9 k-points, spin-polarised) on 16 vCPUs, summing to 9.9 min.", "r²SCAN single point, 2 runs (25 atoms): 13 s (36 k-points) and 20 s (64 k-points) on 4 vCPUs (Intel Xeon 6975P-C).", "Together these used 4.5 vCPU-hours.", "Its runs, timed or not, include those on the perfect crystal."]}}